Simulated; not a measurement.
{"formula": "CsAlF4", "space_group": "P-62m", "property": "Pockels effect", "method": {"name": "r²SCAN perturbation theory for χ⁽²⁾, the Raman tensors, the Born charges and the vibrations at Γ, in a clamped cell at 0 K and at low optical frequency", "program": "The DFT code, with our own scripts for combining those by Veithen, Gonze and Ghosez's formula", "known_error": "In our tests on ten bulk crystals with gaps over 1.5 eV in r²SCAN, a main entry was typically 16% from the measured one and 0.6 to 1.3 times it, but three or four times off against films of AlN and GaN, and other entries were rougher."}, "notes": ["r is in Voigt's notation, with x along a and z along c. Symmetry gives the entries that aren't listed, and all change sign in the inverted crystal.", "Each largest value is over all polarisations of the light and directions of the field. The field's sense, which isn't given, is the one that makes r positive, and its parts' signs follow that.", "A field E changes the refractive index n by −n³rE/2.", "The remaining notes are on the crystal's structure and ground state.", "The gap of a halide in r²SCAN is typically 25 to 35% too narrow, by our tests."], "structure": {"cell": {"a": 9.467, "c": 3.717}, "sites": [["Cs", "3f", 0.4305, 0, 0], ["Al", "3g", 0.7828, 0, 0.5], ["F", "3f", 0.7908, 0, 0], ["F", "3g", 0.1546, 0, 0.5], ["F", "6k", 0.1572, 0.7357, 0.5]], "relaxed_in": "r²SCAN", "starting_structure": "a measured one from the Crystallography Open Database"}, "values": {"largest_r_pm_per_V": 1.48, "largest_n3r_pm_per_V": 4.37, "largest_n3r_over_the_permittivity_along_the_field_pm_per_V": 0.77, "of_the_largest_r": {"light_polarised": "along a", "field": "along a", "electrons_part_pm_per_V": 0.23, "ions_part_pm_per_V": 1.25, "clamped_permittivity_along_the_field": 5.66, "vibrations_that_give_most": [{"frequency_cm-1": 96, "part_pm_per_V": 0.72, "kinetic_energy": "59% on Cs and 33% on F"}, {"frequency_cm-1": 55, "part_pm_per_V": 0.38, "kinetic_energy": "83% on Cs and 12% on F"}]}, "r_pm_per_V": {"r11": -1.48}, "electrons_parts_pm_per_V": {"r11": -0.23}, "ions_parts_pm_per_V": {"r11": -1.25}, "refractive_indices_for_light_polarised": {"across c": 1.435, "along c": 1.458}}, "ground_state": {"method": "r²SCAN", "program": "dft", "energy_above_hull_meV_per_atom": 0, "magnetic_order": "none"}, "notes_on_the_results": {"notes": ["The electrons' response keeps r²SCAN's own gap, which is about 8.1 eV on its k-mesh, though a mesh can miss the band edges. The cell is clamped, as above its acoustic resonances, so the part that a piezoelectric strain adds is left out.", "The product n³r is largest for about the same light and field as r.", "The ratio of n³r to the clamped permittivity along the field is largest for about the same light and field as r."]}, "run_times": {"this_property": ["r²SCAN DFPT Raman tensors and χ⁽²⁾ with their ground state (18 atoms, 20 k-points, further k-points of its own for the field's response): 53 s on 16 vCPUs (Intel Xeon).", "r²SCAN DFPT Γ-point phonons, permittivity and Born charges with their ground state (18 atoms, 54 k-points, further k-points of its own for the field's response): 38 s on 16 vCPUs (AMD EPYC).", "Together these used 24 vCPU-minutes."]}}